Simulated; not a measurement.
{"series": "Loss of L from PtL4 as a neutral molecule, in the gas", "what_changes": "the ligand L", "about": "These values are gathered from the members' own records, and the series may have further members that aren't given here. A pair of members is compared in the methods that have both. The methods disagree on it if two put it in opposite orders, each by more than any stated margin, and it's otherwise too close to tell if one is within that margin. Signs are counted likewise. A percentage is null where the mean size is within the margin. Agreement between methods doesn't show that they're right.", "quantities": [{"quantity": "the reaction's enthalpy at 298 K, in kJ/mol", "methods_and_checks": ["Single points, in Gaussian bases, on PBE0-D3(BJ) structures, with shared vibrational and spin–orbit terms. CCSD(T) is in a triple-zeta basis, with MP2's correction to quadruple zeta. A member may never have been made. The check that follows covers only the members that are marked as within it. On 25 measured binding enthalpies of neutral ligands (mostly CO on transition metals, and amines and ethers on group 13), ωB97M-V is off by a mean of 13 kJ/mol (12%), and misses the marks that were set beforehand."], "members": [{"member": "Pt(CO)4 (L = CO, carbonyl)", "ωB97M-V": 46.6, "PBE0-D3(BJ)": 63.1, "r²SCAN-D4": 71.3, "ωB97M(2)": 59.9, "CCSD(T)": 45.8}, {"member": "Pt(PF3)4 (L = PF3, trifluorophosphine)", "ωB97M-V": 114.6, "PBE0-D3(BJ)": 123.2, "r²SCAN-D4": 128.3, "ωB97M(2)": 123.7, "CCSD(T)": 112.0}, {"member": "Pt(PMe3)4 (L = PMe3, trimethylphosphine)", "ωB97M-V": 105.1, "PBE0-D3(BJ)": 114.2, "r²SCAN-D4": 103.0, "ωB97M(2)": 113.9}], "agreement": {"margin": 4.0, "all methods": {"on_each_member's_sign": {"agree": 3, "disagree": 0}, "on_each_pair's_order": {"agree": 3, "disagree": 0}}, "PBE0-D3(BJ) against ωB97M-V": {"on_each_member's_sign": {"agree": 3, "disagree": 0}, "on_each_pair's_order": {"agree": 3, "disagree": 0}, "mean_difference": 11.4, "mean_absolute_difference_as_percent_of_the_mean_size": 12.8, "mean_absolute_difference_in_changes_between_members_as_percent_of_their_mean_size": 11.6}, "r²SCAN-D4 against ωB97M-V": {"on_each_member's_sign": {"agree": 3, "disagree": 0}, "on_each_pair's_order": {"agree": 3, "disagree": 0}, "mean_difference": 12.1, "mean_absolute_difference_as_percent_of_the_mean_size": 15.2, "mean_absolute_difference_in_changes_between_members_as_percent_of_their_mean_size": 39.4}, "ωB97M(2) against ωB97M-V": {"on_each_member's_sign": {"agree": 3, "disagree": 0}, "on_each_pair's_order": {"agree": 3, "disagree": 0}, "mean_difference": 10.4, "mean_absolute_difference_as_percent_of_the_mean_size": 11.7, "mean_absolute_difference_in_changes_between_members_as_percent_of_their_mean_size": 6.6}, "CCSD(T) against ωB97M-V": {"on_each_member's_sign": {"agree": 2, "disagree": 0}, "on_each_pair's_order": {"agree": 1, "disagree": 0}, "mean_difference": -1.7, "mean_absolute_difference_as_percent_of_the_mean_size": 2.1, "mean_absolute_difference_in_changes_between_members_as_percent_of_their_mean_size": 2.6}}}, {"quantity": "the length of the bond that breaks, in Å", "methods_and_checks": ["Relaxed in PBE0-D3(BJ), in the DFT code. On 33 measured gas-phase bond lengths, PBE0-D3(BJ) is off by a mean of 0.009 Å (0.5%), and passes the marks that were set beforehand."], "members": [{"member": "Pt(CO)4 (L = CO, carbonyl)", "PBE0-D3(BJ)": 1.951}, {"member": "Pt(PF3)4 (L = PF3, trifluorophosphine)", "PBE0-D3(BJ)": 2.226}, {"member": "Pt(PMe3)4 (L = PMe3, trimethylphosphine)", "PBE0-D3(BJ)": 2.271}]}]}